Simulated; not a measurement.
{"formula": "SnAs2Se4", "space_group": "R-3m", "property": "refractive index and optical absorption", "method": {"name": "r²SCAN+rVV10 by independent particles, moved to HSE06's gap, without excitons, local fields, phonons or spin–orbit coupling", "program": "dft", "known_error": "In our tests on 54 crystals with direct gaps over 1.2 eV, it missed the refractive index measured below the gap by 3% on average, while Abbe numbers were about a quarter too high, and absorption near the edge was often only half the measured."}, "notes": ["Local fields would lower the index and the absorption most for light polarised perpendicular to its layers. In our tests on four layered semiconductors, that index less the one within the layers was 0.2 to 0.6 too high, so a large birefringence may be half the real one, and a small one many times too small or of the wrong sign.", "Coordinates of k are in the reciprocal axes of the conventional cell."], "caution": "The crystal's structure or ground state is in some doubt; see the notes after the results.", "values": {"refractive_index_at_long_wavelengths": 5.74, "electronic_permittivity": 33.0, "refractive_index_at_589_nm": 5.76, "refractive_index_at_589_nm_by_polarisation": {"across c": 5.12, "along c": 6.97}, "birefringence_at_long_wavelengths": 0.345, "birefringence_at_589_nm": 1.847, "abbe_number": null, "onset_of_direct_absorption_at_1_per_μm_eV": 0.84, "onset_above_band_gap_eV": 0.27, "onset_of_direct_absorption_at_10_per_μm_eV": 0.99, "direct_absorption_at_589_nm_per_μm": 94, "efficiency_of_an_ideal_solar_cell_0.5_μm_thick_by_direct_absorption_percent": 15.1}, "structure": {"cell": {"a": 3.888, "c": 38.449}, "sites": [["Sn", "3a", 0, 0, 0], ["As", "6c", 0, 0, 0.4272], ["Se", "6c", 0, 0, 0.1298], ["Se", "6c", 0, 0, 0.2848]], "relaxed_in": "r²SCAN+rVV10", "starting_structure": "a guess, made by putting other elements into a structure that a learned potential had relaxed, and scaling its cell"}, "ground_state": {"method": "r²SCAN+rVV10", "program": "dft", "energy_above_hull_meV_per_atom": 80, "magnetic_order": "none"}, "notes_on_the_results": {"notes": ["Every transition is moved up by 0.17 eV, which makes the least direct gap 0.70 eV, as in HSE06. The band gap in HSE06 is 0.57 eV, and without phonons nothing is absorbed between the two.", "The transition across r²SCAN+rVV10's least direct gap, at the zone-boundary point k = (0, 0, 1.5), is weak: its Kane energy 2|p|²/m is 0.48 eV, as a mean over polarisations (0.00 across c and 1.4 along c). The first transition at that point whose mean Kane energy is 1 eV or more lies 0.69 eV higher.", "The polarisations' onsets lie close together: their spread, from where one reaches 1 per μm to where all do, is 0.01 eV.", "Up to 8 eV, the mean ε₂, smoothed by 0.1 eV, has peaks of 50 at 2.0 eV and 3.4 at 6.8 eV.", "Light of 589 nm lies above the direct gap, so the index there is the real part of a complex one, which we haven't tested and which can change fast with the wavelength. The mean index doesn't rise from 656 nm to 486, where it is 6.67 and 4.47, so it has no Abbe number.", "Sunlight (AM1.5G) offers 63.5 mA/cm² above the band gap of 0.57 eV, of which a film 500 nm thick on a mirror, with no reflection at its front, absorbs 54.0 by direct transitions. With only the radiative loss of a perfect absorber with that gap, a film's efficiency would be 15.1%.", "The onsets share the error of HSE06's gap. In our tests on 27 semiconductors to which it gave under 1 eV, HSE06 missed the measured gap by 0.2 eV on average.", "The remaining notes are on the crystal's structure and ground state.", "In r²SCAN+rVV10, a gap as narrow as this crystal's is often half the real one, or less."]}, "run_times": {"this_property": ["HSE06 single point with band energies (7 atoms, 98 k-points, bands at 7 k-points): 27 s on 16 vCPUs (AMD EPYC).", "r²SCAN+rVV10 single point with independent-particle optics (7 atoms, 200 k-points, 86 bands, k·p interpolation between the k-points): 27 s on 4 vCPUs (AMD EPYC).", "r²SCAN+rVV10 single point with independent-particle optics (7 atoms, 200 k-points, 1 k-point for the optics, 11 empty bands): 16 s on 4 vCPUs (AMD EPYC).", "Together these used 10 vCPU-minutes."]}}